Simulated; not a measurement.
{"formula": "Ti2Nb2VB6", "space_group": "Cmmm", "property": "plasma frequency and Fermi velocity", "method": {"name": "r²SCAN", "program": "The DFT code and BoltzTraP2 26.3.1", "known_error": "In our tests on 28 metals, its plasma frequencies missed the measured ones by 13% in the median and were mostly too high, most of all in the magnets Fe and FeSn, at 1.7 and 2.6 times the measured."}, "notes": ["BoltzTraP2 interpolated the bands from 818 irreducible k-points. The sums over the Fermi surface are at 300 K, without spin–orbit coupling. The plasma frequency is Drude's, unscreened. All electrons are taken to have one mean free path λ, which isn't calculated. Correlations that make electrons heavier are left out."], "structure": {"cell": {"a": 3.07, "b": 22.39, "c": 3.236}, "sites": [["Ti", "4i", 0, 0.3051, 0], ["Nb", "4j", 0, 0.1136, 0.5], ["V", "2c", 0.5, 0, 0.5], ["B", "4i", 0, 0.0384, 0], ["B", "4i", 0, 0.4204, 0], ["B", "4j", 0, 0.2284, 0.5]], "relaxed_in": "r²SCAN", "starting_structure": "a calculated one from the Open Quantum Materials Database"}, "values": {"plasma_frequency_eV": 3.21, "rms_fermi_velocity_1e5_m_per_s": 4.36, "resistivity_times_mean_free_path_1e-16_ohm_m2": 22.5, "lowest_plasma_frequency_eV": 2.54, "highest_plasma_frequency_eV": 3.66, "resistivity_times_mean_free_path_along_best_axis_1e-16_ohm_m2": 17.9, "resistivity_times_mean_free_path_along_worst_axis_1e-16_ohm_m2": 35.9}, "ground_state": {"method": "r²SCAN", "program": "dft", "energy_above_hull_meV_per_atom": 104, "magnetic_order": "none"}, "notes_on_the_results": {"notes": ["The plasma frequency is 3.66 eV along a, 3.33 along c and 2.54 along b, with a root mean square of 3.21. On their own k-mesh, these sums have 0.21 states per eV and atom at the Fermi level.", "The resistivity times λ is 17.9 × 10⁻¹⁶ Ω m² along a, 20.1 along c and 35.9 along b, with a harmonic mean of 22.5."]}, "run_times": {"this_property": ["r²SCAN single point with band energies, 5 runs (11 atoms, 560 k-points): from 9 s (bands at 417 k-points) to 14 s (bands at 320 k-points) on 16 vCPUs, summing to 56 s.", "BoltzTraP2, band interpolation and Boltzmann transport, 3 runs (11 atoms, 6 bands): from 3 s (128 irreducible k-points) to 6 s (818 irreducible k-points) on 4 vCPUs (AMD EPYC), summing to 12 s.", "Together these used 16 vCPU-minutes."]}}